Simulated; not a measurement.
{"formula": "Ra2MnSi2O7", "space_group": "P-42_1m", "property": "orbital make-up of the electronic states", "method": {"name": "r²SCAN+U (U = 1.7 eV on Mn), with Löwdin's projections of the states", "program": "our DFT code", "known_error": "In our tests on eleven compounds of Cr to Ni, VASP's U, which acts on other orbitals than our DFT code's, gave the d states 1 to 9 points more of the valence edge, in one made the lowest empty state another band's, and moved the d states' centre up by up to 0.4 eV and the anion's p down by up to 0.6 in the five where those were compared, while another choice of orbitals often changes a share by 10 to 60% of itself."}, "notes": ["Our DFT code projects the states on free atoms' orbitals, made orthogonal by Löwdin's method, and our own script averages over energy, so counts and shares are approximate.", "A shell's centre is the mean energy of the middle 80% of its filled states, over all its element's atoms, and its marks are the means around their 10% and 90% points. Its count includes its share of the bonds, so a formally empty shell has one too.", "What a shell has below the lowest energy that is counted, as in the 2s bands of N, O and F, is left out, so its count can be short.", "Energies are from the valence-band top, and states are counted down to −12 eV. A shell may have gaps between its marks, so its centre is a mean and needn't be a level. Weight in a distant band can pull a mark far out, and the centre too.", "The U lowers the filled states of the shell that it acts on and raises the empty ones, so these figures depend on its size.", "The shares of the highest filled and the lowest empty state are means over any states that are degenerate with them. Those within 0.3 eV can differ, since a flatter band nearby can outweigh that state.", "The empty d shell of Ra is projected on for the shares, and not for the counts.", "The d shell of Ra is wide enough to take in part of the neighbours' states, so its weight in the filled states can be too high.", "The values leave out spin–orbit coupling.", "The remaining notes are on the crystal's structure and ground state.", "Nearly all the compounds of Ra from which the hull is built are copies of like elements' compounds, so a missing competing phase is likelier than usual.", "In our tests on oxides of divalent Mn or Ni, the gap in r²SCAN with a U was mostly too narrow, by up to 1.8 eV.", "r²SCAN+U can choose the wrong magnetic order, or give one to a crystal that really has none."], "caution": "Some of these results are doubtful; see the notes after them.", "structure": {"cell": {"a": 8.446, "c": 5.523}, "sites": [["Ra", "4e", 0.1653, 0.6653, 0.4893], ["Mn", "2a", 0, 0, 0], ["Si", "4e", 0.366, 0.866, 0.0414], ["O", "2c", 0, 0.5, 0.8712], ["O", "4e", 0.3601, 0.8601, 0.751], ["O", "8f", 0.0761, 0.2026, 0.8262]], "relaxed_in": "r²SCAN+U (U = 1.7 eV on Mn)", "starting_structure": "a guess, made by putting other elements into another crystal's structure, with its cell estimated from like compounds, by learned potentials and a fit to DFT's volumes"}, "values": {"filled_shells": {"Mn 3d": {"electrons_per_atom": 5.2, "centre_eV": -2.15, "lower_mark_eV": -4.5, "upper_mark_eV": -0.4}, "Si 3p": {"electrons_per_atom": 0.9, "centre_eV": -4.8, "lower_mark_eV": -7.8, "upper_mark_eV": -2.6}, "O 2p": {"electrons_per_atom": 5.3, "centre_eV": -3.23, "lower_mark_eV": -6.2, "upper_mark_eV": -1.5}}, "shares_within_0.3_eV_of_the_valence_band_top_percent": {"Mn 3d": 51, "O 2p": 43, "Ra 6d": 2, "Si 3p": 1, "the rest": 4}, "shares_within_0.3_eV_of_the_conduction_band_bottom_percent": {"Ra 6d": 12, "Mn 3d": 4, "O 2p": 4, "the rest": 80}, "shares_of_the_highest_filled_state_percent": {"Mn 3d": 50, "O 2p": 44, "Ra 6d": 2, "Si 3p": 1, "the rest": 4}, "shares_of_the_lowest_empty_state_percent": {"Ra 6d": 10, "Mn 3d": 3, "O 2p": 2, "the rest": 85}}, "ground_state": {"method": "r²SCAN+U", "program": "our DFT code", "energy_above_hull_meV_per_atom": 0, "magnetic_order": "antiferromagnetic"}, "notes_on_the_results": {"notes": ["The rest of the states lies in shells that aren't named, such as most elements' outer s, or in no orbital, as between the atoms. At the conduction-band bottom it is so large that the named shells are a poor description. Most metals' empty p shells aren't projected on, so their neighbours' counts and shares take in part of that weight."]}, "run_times": {"this_property": ["Our DFT code, r²SCAN+U single point with density of states, 2 runs (24 atoms, 45 k-points, 490-point k-mesh for the density of states, spin-polarised): 2.1 to 4.0 min each on 16 vCPUs (Intel Xeon).", "Of these, the runs added for the analysis of the shells (methods run: r²SCAN+U) used 33 vCPU-minutes.", "Of these, the runs added for the analysis of the band edges (methods run: r²SCAN+U) used 64 vCPU-minutes.", "A calculation may also rest on runs that weren't added for it."]}}